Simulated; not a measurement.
{"formula": "Sr2BiSe4", "space_group": "Pbam", "property": "orbital make-up of the electronic states", "method": {"name": "r²SCAN+rVV10, with Löwdin's projections of the states", "program": "our DFT code", "known_error": "In our tests on 61 crystals, our DFT code and VASP agreed within 0.05 eV on a centre and 1 point on a share nine times in ten, but another choice of orbitals often changes a share by 10 to 60% of itself, and typically moves a centre by 0.1 eV, or by 0.3 for an early metal's d and 0.7 for a metal's p."}, "notes": ["Our DFT code projects the states on free atoms' orbitals, made orthogonal by Löwdin's method, and our own script averages over energy, so counts and shares are approximate.", "A shell's centre is the mean energy of the middle 80% of its filled states, over all its element's atoms, and its marks are the means around their 10% and 90% points. Its count includes its share of the bonds, so a formally empty shell has one too.", "Energies are from the Fermi level, and states are counted down to −17 eV. A shell may have gaps between its marks, so its centre is a mean and needn't be a level. Weight in a distant band can pull a mark far out, and the centre too.", "Densities of states are of both spins, and are converged to about 5%, except beside narrow peaks and in dips. Those at the Fermi level are averaged over about 0.1 eV, so beside a steep edge they take in its tail.", "The rest of the states lies in shells that aren't named, such as most elements' outer s, or in no orbital, as between the atoms. Most metals' empty p shells aren't projected on, so their neighbours' counts and shares take in part of that weight.", "The empty d shell of Sr is projected on for the shares, and not for the counts.", "The d shell of Sr is wide enough to take in part of the neighbours' states, so its weight at the Fermi level can be too high.", "These states are calculated without spin–orbit coupling, which would split Bi 6p and Se 4p."], "values": {"filled_shells": {"Bi 6s": {"electrons_per_atom": 1.9, "centre_eV": -10.46, "lower_mark_eV": -13.3, "upper_mark_eV": -5.3}, "Bi 6p": {"electrons_per_atom": 2.3, "centre_eV": null, "lower_mark_eV": null, "upper_mark_eV": -1.9}, "Se 4p": {"electrons_per_atom": 5.0, "centre_eV": -1.75, "lower_mark_eV": -3.5, "upper_mark_eV": -0.6}}, "states_at_the_fermi_level_per_eV_per_atom": 0.59, "mean_states_per_eV_per_atom_in_ranges_from_the_fermi_level": {"−1.5 to 0 eV": 0.97, "−0.3 to 0 eV": 0.4, "0 to 0.3 eV": 0.38, "0 to 1.5 eV": 0.095}, "shares_at_the_fermi_level_percent": {"Se 4p": 80, "Bi 6s": 10, "Sr 4d": 6, "Bi 6p": 2, "the rest": 2}, "states_at_the_fermi_level_per_eV_per_atom_of_its_element": {"Sr 4d": 0.12, "Bi 6s": 0.42, "Bi 6p": 0.067, "Se 4p": 0.82}}, "structure": {"cell": {"a": 7.83, "b": 12.056, "c": 4.394}, "sites": [["Sr", "4g", 0.0979, 0.3167, 0], ["Bi", "2b", 0, 0, 0.5], ["Se", "4g", 0.2331, 0.0567, 0], ["Se", "4h", 0.1309, 0.7831, 0.5]], "relaxed_in": "r²SCAN+rVV10", "starting_structure": "a calculated one from the Alexandria database"}, "ground_state": {"method": "r²SCAN+rVV10", "program": "our DFT code", "energy_above_hull_meV_per_atom": 105, "magnetic_order": "none"}, "notes_on_the_results": {"notes": ["Part of Bi 6p lies far down, among the s bands, which pull its lower mark down to −11.5 eV, and can pull its centre too, which comes out at −4.05 eV, so neither is given as a value.", "Within 1.5 eV of the Fermi level the density of states, per eV and atom and averaged over about 0.1 eV, is highest (1.52) at the lower end of that range. Within 1.5 eV of the Fermi level it is lowest (0.000) at +1.25 eV."]}, "run_times": {"this_property": ["Our DFT code, r²SCAN+rVV10 single point with density of states, 2 runs (14 atoms, 120 k-points, 810-point k-mesh for the density of states): 2.0 to 2.1 min each on 16 vCPUs (Intel Xeon).", "Of these, the runs added for the analysis of the shells (methods run: r²SCAN+rVV10) used 33 vCPU-minutes.", "Of these, the runs added for the analysis of the Fermi level (methods run: r²SCAN+rVV10) used 33 vCPU-minutes.", "A calculation may also rest on runs that weren't added for it."]}}